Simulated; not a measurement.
{"formula": "BaSrYWO6", "space_group": "P2", "property": "band gap", "method": {"name": "HSE06, without phonons or spin–orbit coupling", "program": "dft", "known_error": "In our one test on a magnet of a 4d or 5d metal HSE06's gap was about 2 eV wider than the measured one, and in 44 magnetic insulators of 3d metals it missed by 0.7 eV on average."}, "notes": ["The least direct gap is taken within one spin.", "Spin–orbit coupling, which is left out, may change this gap.", "An atomic sphere holds only a third to three quarters of a 4d or 5d ion's spin.", "Coordinates of k are in the reciprocal axes of the conventional cell.", "The remaining notes are on the crystal's structure and ground state.", "The gap in r²SCAN+U may be too narrow, but a U on Mo or W can also open a gap in a crystal that is really a metal.", "The magnetic orders were compared without spin–orbit coupling, which is strong on W, and can change which is lowest.", "r²SCAN+U can choose the wrong magnetic order, or give one to a crystal that really has none.", "A U can give moments to a compound with one d electron that really has none, as it does the metal SrVO₃, and VO₂, whose ions really pair.", "With a U, an order of the d orbitals can distort a crystal far more than it really does."], "caution": "Some of these results are doubtful; see the notes after them.", "structure": {"cell": {"a": 8.286, "b": 8.442, "c": 8.294, "beta": 90.11}, "sites": [["Ba", "1a", 0, 0, 0], ["Ba", "1b", 0, 0.008, 0.5], ["Ba", "1c", 0.5, 0.503, 0], ["Ba", "1d", 0.5, 0.0043, 0.5], ["Sr", "1a", 0, 0.5053, 0], ["Sr", "1b", 0, 0.502, 0.5], ["Sr", "1c", 0.5, 0.0084, 0], ["Sr", "1d", 0.5, 0.5115, 0.5], ["Y", "2e", 0.2502, 0.2562, 0.2496], ["Y", "2e", 0.2502, 0.7535, 0.7507], ["W", "2e", 0.2514, 0.2581, 0.7499], ["W", "2e", 0.2512, 0.7516, 0.2506], ["O", "2e", 0.0117, 0.2808, 0.7138], ["O", "2e", 0.0213, 0.7331, 0.2866], ["O", "2e", 0.2096, 0.731, 0.012], ["O", "2e", 0.2127, 0.2751, 0.9786], ["O", "2e", 0.2344, 0.0188, 0.762], ["O", "2e", 0.2335, 0.9916, 0.2398], ["O", "2e", 0.2744, 0.4939, 0.7319], ["O", "2e", 0.2752, 0.5167, 0.2666], ["O", "2e", 0.2838, 0.2486, 0.5207], ["O", "2e", 0.288, 0.7624, 0.4882], ["O", "2e", 0.4786, 0.7761, 0.21], ["O", "2e", 0.4879, 0.2327, 0.7913]], "relaxed_in": "r²SCAN+U (U = 3 eV on W)", "starting_structure": "a calculated one from the Materials Project"}, "values": {"band_gap_eV": 0.97, "gap_type": "indirect", "valence_top_at": "zone-boundary point k = (0.5, 0.5, −0.5)", "conduction_bottom_at": "Γ", "least_direct_gap_eV": 1.03, "least_direct_gap_at": "zone-boundary point k = (0, 0.5, 0)", "band_gap_with_spin_orbit_eV": null, "sizes_of_the_largest_moments_within_atomic_spheres_μB": {"W": 0.41}}, "ground_state": {"method": "r²SCAN+U", "program": "dft", "energy_above_hull_meV_per_atom": 28, "band_gap_eV": 1.08, "band_gap_with_spin_orbit_eV": 1.05, "magnetic_order": "ferromagnetic", "kind_of_order_is_decided_in_this_method": false}, "notes_on_the_results": {"notes": ["Both edges belong to the majority spin.", "HSE06 can hold up moments and open a false gap in a compound of a 4d or 5d metal that is really a metal, as many ruthenates and molybdates are.", "HSE06 with spin–orbit coupling isn't set up here for magnets. The change that the coupling makes in r²SCAN+U would leave a gap of 0.94 eV, but what it does to this partly filled shell there needn't hold in HSE06.", "The remaining notes are on the crystal's structure and ground state.", "The crystal's relaxation began in space group P222 with 40 atoms in the primitive cell, and didn't keep that symmetry.", "The lowest calculated mixture of competing phases rests on the fitted energy of W, with which that metal's compounds are usually off by 0.1 eV for each of its atoms, and seldom by over 0.3. Alloys and other metal-rich compounds of W are left out in r²SCAN+U, and one of them might lower the mixture.", "The magnetic order is undecided, since the lowest states are too close to rank with confidence.", "The gap depends on the order: in r²SCAN+U and on the same k-points, another state, with opposed spins and no net moment, has a gap that is 0.23 eV wider."]}, "run_times": {"this_property": ["HSE06 single point with band energies, 2 runs (40 atoms, 16 k-points, bands at 4 k-points, spin-polarised): 2.0 to 2.7 min each on 32 vCPUs.", "PBEsol+U single point, 2 runs (40 atoms, 4 k-points, spin-polarised): 12 to 13 s each on 4 vCPUs (AMD EPYC).", "PBEsol+U search for the lowest filling of the orbitals (40 atoms, 4 k-points, spin-polarised, light settings): 4.2 min on 4 vCPUs (AMD EPYC).", "Together these used 2.8 vCPU-hours."]}}